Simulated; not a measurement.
{"formula": "K2SrPbCl6", "space_group": "P2_1/c", "property": "relaxed structure and formation energy", "method": {"name": "r²SCAN+rVV10", "program": "dft"}, "notes": ["A learned potential took the relaxation's first steps, and DFT finished it. No distortion of lower symmetry was looked for, except any that an order of spins or orbitals brings, so the crystal may be unstable against one.", "The values with spin–orbit coupling rest on a further run, with no atom moved. All the others leave it out. In our tests on four compounds of Pb, formation energies lay 0.12 eV per atom below measured enthalpies on average without the coupling, and 0.03 below with it.", "The hull is built from a list of measured and predicted phases of these elements, in the same method. Most of those were relaxed by a learned potential and then loosely by DFT, which in a few left the potential's cell as it was.", "Without spin–orbit coupling, which lowers free atoms of Tl, Pb, Bi and Po, the cohesive energy is too high.", "A label such as Cl1 counts that element's sites, in the structure's order.", "The formation energy is relative to bcc K, fcc Sr (ferromagnetic in r²SCAN+rVV10, unlike the real metal; the moments lower that metal by about 8 meV per Sr atom), fcc Pb and Cl₂ molecules.", "Our list of phases has no other structure of this formula, so none was compared.", "Without spin–orbit coupling, the gap in r²SCAN+rVV10 of a halide of Tl or Pb is typically about 10% too narrow.", "With spin–orbit coupling a gap in r²SCAN+rVV10 is usually too narrow, so it needn't be nearer the real one than the gap without."], "values": {"formation_energy_eV_per_atom": -2.209, "energy_above_hull_meV_per_atom": 40, "cohesive_energy_eV_per_atom": 3.69, "band_gap_eV": 4.82, "gap_is_direct": false, "least_direct_gap_eV": 4.87, "density_g_per_cm3": 3.16, "volume_Å3_per_atom": 30.74, "magnetic_order": "none", "formation_energy_with_spin_orbit_eV_per_atom": -2.177, "band_gap_with_spin_orbit_eV": 3.98, "least_direct_gap_with_spin_orbit_eV": 4.03, "dimensions_of_bonding": 3, "is_polar": false, "nearest_neighbours_Å": {"Sr–Cl": 2.86, "Pb–Cl": 2.87, "K–Cl": 3.09}, "neighbours": {"K": "8 Cl (6 at 3.09 to 3.34 and 2 at 3.79 to 3.86 Å) [1 more Cl at 4.55 Å]", "Sr": "6 Cl (2 at 2.86 and 4 at 2.87 Å) [SrCl₆ octahedron]", "Pb": "6 Cl (2 at 2.87 and 4 at 2.88 Å) [PbCl₆ octahedron, angles 87 to 93°]", "Cl1": "1 Sr at 2.87 Å, 1 Pb at 2.88 Å and 2 K at 3.09 and 3.11 Å", "Cl2": "1 Sr at 2.87 Å, 1 Pb at 2.87 Å and 3 K (1 at 3.12, 1 at 3.34 and 1 at 3.86 Å)", "Cl3": "1 Sr at 2.86 Å, 1 Pb at 2.88 Å and 3 K (1 at 3.12, 1 at 3.34 and 1 at 3.79 Å)"}, "lowest_mixture_of_other_formulas": [{"formula": "KSr2Cl5", "space_group": "P2_1/c", "share_of_atoms": 0.4, "formation_energy_eV_per_atom": -2.785, "structure_is_from": "the Materials Project"}, {"formula": "K3PbCl5", "space_group": "Pnma", "share_of_atoms": 0.36, "formation_energy_eV_per_atom": -2.026, "structure_is_by_analogy": true}, {"formula": "KPb2Cl5", "space_group": "P2_1/c", "share_of_atoms": 0.24, "formation_energy_eV_per_atom": -1.688, "structure_is_from": "the Materials Project"}], "energy_above_that_mixture_meV_per_atom": 40}, "structure": {"cell": {"a": 7.3, "b": 7.916, "c": 12.841, "beta": 124.05}, "sites": [["K", "4e", 0.2841, 0.0861, 0.7513], ["Sr", "2a", 0, 0, 0], ["Pb", "2d", 0.5, 0, 0.5], ["Cl", "4e", 0.1133, 0.0534, 0.2504], ["Cl", "4e", 0.2506, 0.6927, 0.0694], ["Cl", "4e", 0.3852, 0.1904, 0.0676]], "relaxed_in": "r²SCAN+rVV10", "before_relaxation": {"source": "a calculated one from the Alexandria database", "space_group": "P2_1/c", "cell": {"a": 7.559, "b": 7.968, "c": 13.225, "beta": 124.5}, "sites": [["K", "4e", 0.2774, 0.0734, 0.751], ["Sr", "2a", 0, 0, 0], ["Pb", "2d", 0.5, 0, 0.5], ["Cl", "4e", 0.1224, 0.0515, 0.2499], ["Cl", "4e", 0.26, 0.6988, 0.0678], ["Cl", "4e", 0.373, 0.1969, 0.0665]]}}, "notes_on_the_results": {"notes": ["Through its 6 Cl, Sr shares corners with 6 Pb. Through its 6 Cl, Pb shares corners with 6 Sr. That count leaves out K.", "No moments survive from a start with parallel spins.", "The band gap is indirect, from the zone-boundary point k = (0, 0.5, 0.5) to the zone-boundary point k = (0.5, 0, 0). The least direct gap lies at the zone-boundary point k = (0.5, 0, 0). Here k is in the reciprocal axes of the conventional cell."], "on_the_method": {"known_error": "On compounds with a large volume per atom in our tests, it missed measured formation enthalpies by 0.06 eV per atom and volumes by 1.7% on average. Its competing phases and elements may have used any of our builds. Put on one zero, their energies agreed within 0.13 meV per atom in nine of ten, but about one magnetic run in fifty ended in another state."}}, "run_times": {"relaxation_and_ground_state": ["The learned potential PET-MAD, first guess at the structure, which DFT may not use (20 atoms): 12 s on 4 vCPUs (AMD EPYC).", "r²SCAN+rVV10 single point, 2 runs (20 atoms): 11 s (18 k-points, spin-polarised) and 13 s (72 k-points) on 16 vCPUs (Intel Xeon).", "r²SCAN+rVV10 single point (20 atoms, 12 k-points): 19 s on 4 vCPUs (Intel Xeon).", "r²SCAN+rVV10 relaxation (20 atoms, 18 k-points, 5 steps): 20 s on 16 vCPUs (Intel Xeon).", "r²SCAN+rVV10 single point with band energies, 2 runs (20 atoms, 24 k-points): 20 s (bands at 46 k-points) and 30 s (bands at 55 k-points) on 16 vCPUs (Intel Xeon).", "r²SCAN+rVV10+SOC single point with band energies, 2 runs (20 atoms, 12 k-points): 18 s (bands at 11 k-points) and 27 s (with a search for the band edges over many further k-points) on 16 vCPUs (Intel Xeon).", "Together these used 39 vCPU-minutes."]}}